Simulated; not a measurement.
{"formula": "Zr7Sn", "space_group": "Fm-3m", "property": "Mössbauer parameters", "of": {"nucleus": "119Sn"}, "method": {"name": "r²SCAN", "program": "dft", "known_error": "In our tests its isomer shifts missed 27 measured ones by 0.12 mm/s on average, and its splittings were typically a quarter off, and too large for tin(II)."}, "notes": ["The parameters are for atoms at rest. Velocities are for the γ ray of 23.87 keV.", "The isomer shift is against CaSnO₃ or SnO₂, from the density at the nucleus by a straight line that is fitted to the measured shifts of 27 sites. How well it ranks similar crystals hasn't been tested.", "The values leave out spin–orbit coupling."], "structure": {"cell": {"a": 9}, "sites": [["Zr", "4a", 0, 0, 0], ["Zr", "24d", 0, 0.25, 0.25], ["Sn", "4b", 0.5, 0.5, 0.5]], "relaxed_in": "r²SCAN", "starting_structure": "a calculated one from the Alexandria database"}, "values": {"sites": {"Sn": {"isomer_shift_mm_per_s": 1.5, "quadrupole_splitting_mm_per_s": 0}}}, "ground_state": {"method": "r²SCAN", "program": "dft", "energy_above_hull_meV_per_atom": 64, "magnetic_order": "none"}, "notes_on_the_results": {"notes": ["By Löwdin's projections, Sn's valence shell holds 1.31 s and 3.25 p electrons. These counts move charge from anions to cations, so they compare only between sites with like neighbours, and to about 0.03 electron. In a few test crystals an s electron was worth about +3.6 mm/s of shift, and a p electron −0.4."]}, "run_times": {"this_property": ["r²SCAN single point with electric field gradients, 2 runs (8 atoms): 8 s (1,024 k-points) and 11 s (13×13×13 k-mesh) on 4 vCPUs (AMD EPYC).", "r²SCAN single point (8 atoms, 8×8×8 k-mesh): 8 s on 4 vCPUs (AMD EPYC).", "Together these used 1.8 vCPU-minutes."]}}